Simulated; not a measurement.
{"formula": "Cu2MgCr4S8", "space_group": "R-3m", "property": "magnetocrystalline anisotropy and orbital moments", "method": {"name": "r²SCAN with spin–orbit coupling, in the projected form, by second variation, without the spins' canting", "program": "dft", "known_error": "On insulators with first-row d³ or high-spin d⁵ ions in our tests, it missed the measured anisotropy by up to 0.35 meV per magnetic atom. On eight of those in the DFT code, second variation missed by up to 0.13 meV, which was half of that crystal's measured value, and gave the wrong sign for one with a tiny anisotropy. r²SCAN has no unique form for spins that can tilt. On 60 random magnets with small cells, in the DFT code but with older PAW data and coarser k-meshes, the spin–orbit part in its multicollinear form, which we trust less, differed from the projected form's by a median of 21%, and had the other sign for 6."}, "notes": ["The anisotropy is for 0 K, and includes the dipolar energy. We haven't tested the orbital moments against measurements.", "An element's sites are numbered as they come in the structure.", "The remaining notes are on the crystal's structure and ground state.", "r²SCAN can choose the wrong magnetic order, or give one to a crystal that really has none."], "caution": "Some of these results are doubtful; see the notes after them.", "values": {"anisotropy_constant_MJ_per_m3": -0.052, "anisotropy_energy_meV_per_magnetic_atom": -0.02, "easy_plane_at_right_angles_to": "c", "direction_is_clear_of_the_known_error": false, "spin_magnetisation_T": 0.55, "orbital_moments_μB": {"spins along c": {"Cu": 0.003, "Cr2": -0.015, "Cr1": -0.019}, "spins along [0.48 1 0]": {"Cu": 0.005, "Cr2": -0.017, "Cr1": -0.019}}}, "structure": {"cell": {"a": 7, "c": 17.822}, "sites": [["Cu", "6c", 0, 0, 0.1407], ["Mg", "3a", 0, 0, 0], ["Cr", "3b", 0, 0, 0.5], ["Cr", "9e", 0.5, 0, 0], ["S", "6c", 0, 0, 0.2635], ["S", "18h", 0.1576, 0.8424, 0.5852]], "relaxed_in": "r²SCAN", "starting_structure": "a calculated one from the Materials Project"}, "ground_state": {"method": "r²SCAN", "program": "dft", "energy_above_hull_meV_per_atom": 20, "magnetic_order": "ferromagnetic"}, "notes_on_the_results": {"notes": ["Spin–orbit coupling is added to the collinear state by second variation. In r²SCAN the spin moments within atomic spheres are Cu −0.04, Cr2 2.75, Cr1 2.86, S1 −0.04, S2 −0.06 μB. Without spin–orbit coupling, and on a rough k-mesh, the gap is about 0.5 eV.", "The spins come out lying in the plane at right angles to c. Along c they cost 0.0205 meV per magnetic atom more, so K = −0.052 MJ/m³. K is less than semilocal functionals usually miss by in an insulator, so which direction is easier isn't settled.", "In meV per magnetic atom, the energy along [0.48 1 0] less that along c is made of −0.0192 from spin–orbit coupling in second variation and −0.0013 from the dipolar fields between the atoms (without a sample's shape). Half the change in each element's spin–orbit energy is Cu −0.0051, Mg +0.0000, Cr −0.0158, S +0.0018. That splits what two elements cause together equally between them, and would add up to the first part if second order were exact.", "Orbital moments are means over a site's atoms, projected on orthogonalised (Löwdin) atomic orbitals, in second variation, and positive where parallel to the atom's spin.", "The anisotropy field 2|K|/M would be 0.236 T, but no field, magnetic hardness or energy product is given as a value, since K's sign isn't settled.", "The dipolar part is summed over the spin density of the run without spin–orbit coupling. It leaves out each atom's field on itself, taking an atom to be all the points that lie nearest to it. With touching spheres as the atoms, it would be −0.0016 meV per magnetic atom, in place of −0.0013.", "In its projected form, r²SCAN sees the spin density only along the direction that is being tested, so a tilt of the spins away from that direction has no exchange field. Symmetry lets the spins cant when they lie along some of these directions. The projected form leaves out the energy of that canting, which can exceed the whole anisotropy, and reverse its sign. Second variation in the multicollinear form, which includes canting but can also give an ion a false anisotropy, above all one of spin ½, would make the whole energy along [0.48 1 0] less that along c −0.0144 meV per magnetic atom, in place of −0.0205.", "The finest k-mesh has 512 points, with a smearing of 0.05 eV. The directions are compared by their free energies at that smearing. The PAW data and the cutoff, of 528 eV, are the defaults of the DFT code.", "The remaining notes are on the crystal's structure and ground state.", "The crystal's relaxation began in space group P1 with 15 atoms in the primitive cell, and ended within 0.03 Å of the higher symmetry of space group R-3m.", "Learned potentials relaxed some other structures of this formula and put them higher, and DFT didn't calculate them, so one may still be lower.", "Without a U, the gap in r²SCAN of a compound with moments on an open d shell can be several times too narrow."]}, "run_times": {"this_property": ["r²SCAN single point (15 atoms, 4×4×4 k-mesh, spin-polarised): 26 s on 8 vCPUs (Intel Xeon).", "NumPy and SciPy, dipolar sum over the spin density: 5 s on 8 vCPUs (Intel Xeon).", "r²SCAN single point with force-theorem magnetic anisotropy, continued from the converged state, 2 runs (15 atoms, 4×4×4 k-mesh, 8×8×8 k-mesh for the non-self-consistent bands, spin-polarised): 3.9 to 5.0 min each on 8 vCPUs (Intel Xeon).", "Together these used 75 vCPU-minutes."]}}